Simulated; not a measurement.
{"formula": "Cu3(PO4)2", "space_group": "P-1", "property": "infrared spectrum", "method": {"name": "r²SCAN, from the harmonic vibrations at Γ and the Born charges, with those charges from Berry phases, and with the electronic permittivity in HSE06", "program": "dft", "known_error": "In our tests of r²SCAN on 200 measured infrared and Raman lines of 41 crystals, half of the frequencies were within 1.6% and nine in ten within 7%, soft ones worst, but no intensity was compared with a measurement; none of those tests was on a magnet."}, "notes": ["In our tests HSE06's electronic permittivity was 5% below the measured one in MnO, and 7 to 25% below PBEsol+U's in four oxides.", "By symmetry, the optical modes are 18Ag, seen in Raman spectra alone; and 18Au, seen in infrared spectra alone.", "The lines are at their harmonic, transverse frequencies. Stability away from Γ wasn't calculated. Intensities are areas, averaged over directions and for a mole of the formula as it's written. A relative one has the largest as 100, and is null where symmetry forbids the line. Only the main shares of the kinetic energy are given. A line with no motion named may still stretch bonds.", "The remaining notes are on the crystal's structure and ground state.", "r²SCAN can choose the wrong magnetic order, or give one to a crystal that really has none."], "caution": "Some of these results are doubtful; see the notes after them.", "structure": {"cell": {"a": 4.843, "b": 5.359, "c": 6.175, "alpha": 72.95, "beta": 87.23, "gamma": 68.59}, "sites": [["Cu", "1a", 0, 0, 0], ["Cu", "2i", 0.273, 0.2192, 0.3182], ["P", "2i", 0.3589, 0.3445, 0.7802], ["O", "2i", 0.154, 0.6397, 0.6573], ["O", "2i", 0.2276, 0.2242, 0.0064], ["O", "2i", 0.332, 0.6607, 0.168], ["O", "2i", 0.3757, 0.1413, 0.6378]], "relaxed_in": "r²SCAN", "starting_structure": "a calculated one from the Materials Project"}, "values": {"infrared_active_lines": 18, "strongest_line_cm-1": 1097, "its_intensity_km_per_mol": 2109, "total_intensity_km_per_mol": 9176, "highest_polar_longitudinal_frequency_cm-1": 1204, "lines": [{"frequency_cm-1": 83, "symmetry": "Ag", "relative_intensity": null, "raman_active": true, "kinetic_energy": "Cu 85%"}, {"frequency_cm-1": 102, "symmetry": "Au", "relative_intensity": 3, "raman_active": false, "kinetic_energy": "Cu 81%"}, {"frequency_cm-1": 133, "symmetry": "Ag", "relative_intensity": null, "raman_active": true, "kinetic_energy": "O 51%, Cu 38%"}, {"frequency_cm-1": 133, "symmetry": "Au", "relative_intensity": 2, "raman_active": false, "kinetic_energy": "Cu 75%, O 21%"}, {"frequency_cm-1": 163, "symmetry": "Au", "relative_intensity": 7, "raman_active": false, "kinetic_energy": "O 65%, Cu 31%"}, {"frequency_cm-1": 170, "symmetry": "Ag", "relative_intensity": null, "raman_active": true, "kinetic_energy": "Cu 52%, O 36%"}, {"frequency_cm-1": 196, "symmetry": "Ag", "relative_intensity": null, "raman_active": true, "kinetic_energy": "Cu 51%, O 29%, P 19%"}, {"frequency_cm-1": 208, "symmetry": "Au", "relative_intensity": 2, "raman_active": false, "kinetic_energy": "Cu 80%, O 17%"}, {"frequency_cm-1": 208, "symmetry": "Ag", "relative_intensity": null, "raman_active": true, "kinetic_energy": "O 96%", "motion": "turns PO₄ groups"}, {"frequency_cm-1": 253, "symmetry": "Ag", "relative_intensity": null, "raman_active": true, "kinetic_energy": "O 78%, P 19%"}, {"frequency_cm-1": 263, "symmetry": "Au", "relative_intensity": 10, "raman_active": false, "kinetic_energy": "O 72%, Cu 23%"}, {"frequency_cm-1": 274, "symmetry": "Au", "relative_intensity": 2, "raman_active": false, "kinetic_energy": "O 82%, Cu 18%", "motion": "turns PO₄ groups"}, {"frequency_cm-1": 279, "symmetry": "Ag", "relative_intensity": null, "raman_active": true, "kinetic_energy": "O 60%, Cu 22%, P 18%"}, {"frequency_cm-1": 313, "symmetry": "Au", "relative_intensity": 16, "raman_active": false, "kinetic_energy": "Cu 60%, O 35%"}, {"frequency_cm-1": 341, "symmetry": "Ag", "relative_intensity": null, "raman_active": true, "kinetic_energy": "O 64%, Cu 21%, P 15%", "motion": "stretches Cu–O"}, {"frequency_cm-1": 377, "symmetry": "Au", "relative_intensity": 11, "raman_active": false, "kinetic_energy": "O 67%, Cu 21%", "motion": "stretches Cu–O"}, {"frequency_cm-1": 394, "symmetry": "Ag", "relative_intensity": null, "raman_active": true, "kinetic_energy": "O 84%", "motion": "bends PO₄ groups"}, {"frequency_cm-1": 397, "symmetry": "Au", "relative_intensity": 10, "raman_active": false, "kinetic_energy": "O 70%, Cu 21%"}, {"frequency_cm-1": 408, "symmetry": "Au", "relative_intensity": 6, "raman_active": false, "kinetic_energy": "O 69%, Cu 20%"}, {"frequency_cm-1": 427, "symmetry": "Ag", "relative_intensity": null, "raman_active": true, "kinetic_energy": "O 85%", "motion": "bends PO₄ groups"}, {"frequency_cm-1": 491, "symmetry": "Ag", "relative_intensity": null, "raman_active": true, "kinetic_energy": "O 83%", "motion": "bends PO₄ groups"}, {"frequency_cm-1": 509, "symmetry": "Au", "relative_intensity": 5, "raman_active": false, "kinetic_energy": "O 70%, P 25%", "motion": "bends PO₄ groups"}, {"frequency_cm-1": 562, "symmetry": "Au", "relative_intensity": 11, "raman_active": false, "kinetic_energy": "O 77%, P 17%", "motion": "bends PO₄ groups"}, {"frequency_cm-1": 564, "symmetry": "Ag", "relative_intensity": null, "raman_active": true, "kinetic_energy": "O 75%, P 23%", "motion": "bends PO₄ groups"}, {"frequency_cm-1": 597, "symmetry": "Au", "relative_intensity": 21, "raman_active": false, "kinetic_energy": "O 77%, P 21%", "motion": "bends PO₄ groups"}, {"frequency_cm-1": 601, "symmetry": "Ag", "relative_intensity": null, "raman_active": true, "kinetic_energy": "O 86%", "motion": "bends PO₄ groups"}, {"frequency_cm-1": 629, "symmetry": "Ag", "relative_intensity": null, "raman_active": true, "kinetic_energy": "O 80%, P 19%", "motion": "bends PO₄ groups"}, {"frequency_cm-1": 636, "symmetry": "Au", "relative_intensity": 24, "raman_active": false, "kinetic_energy": "O 82%", "motion": "bends PO₄ groups"}, {"frequency_cm-1": 893, "symmetry": "Au", "relative_intensity": 99, "raman_active": false, "kinetic_energy": "O 67%, P 33%", "motion": "stretches P–O antisymmetrically"}, {"frequency_cm-1": 929, "symmetry": "Ag", "relative_intensity": null, "raman_active": true, "kinetic_energy": "O 66%, P 34%", "motion": "stretches P–O antisymmetrically"}, {"frequency_cm-1": 934, "symmetry": "Au", "relative_intensity": 32, "raman_active": false, "kinetic_energy": "O 89%", "motion": "stretches P–O"}, {"frequency_cm-1": 939, "symmetry": "Ag", "relative_intensity": null, "raman_active": true, "kinetic_energy": "O 90%", "motion": "stretches P–O"}, {"frequency_cm-1": 1003, "symmetry": "Au", "relative_intensity": 75, "raman_active": false, "kinetic_energy": "O 66%, P 34%", "motion": "stretches P–O antisymmetrically"}, {"frequency_cm-1": 1012, "symmetry": "Ag", "relative_intensity": null, "raman_active": true, "kinetic_energy": "O 65%, P 35%", "motion": "stretches P–O antisymmetrically"}, {"frequency_cm-1": 1097, "symmetry": "Ag", "relative_intensity": null, "raman_active": true, "kinetic_energy": "O 60%, P 40%", "motion": "stretches P–O antisymmetrically"}, {"frequency_cm-1": 1097, "symmetry": "Au", "relative_intensity": 100, "raman_active": false, "kinetic_energy": "O 60%, P 40%", "motion": "stretches P–O antisymmetrically"}]}, "ground_state": {"method": "r²SCAN", "program": "dft", "energy_above_hull_meV_per_atom": 0, "magnetic_order": "antiferromagnetic"}, "notes_on_the_results": {"notes": ["The second strongest line, at 893 cm⁻¹, is 99% as strong as the strongest, so a small error could make them change places.", "The Born charges, as means over directions and each element's atoms, are 2.14 for Cu, 3.94 for P and −1.79 for O.", "The remaining notes are on the crystal's structure and ground state.", "Without a U, the gap in r²SCAN of a compound with moments on an open d shell can be several times too narrow."]}, "run_times": {"this_property": ["r²SCAN finite-difference Γ-point phonons with their ground state (26 atoms, 96 k-points, spin-polarised): 1.8 h on 16 vCPUs (Intel Xeon).", "r²SCAN single point with Berry-phase polarisation, 40 runs (26 atoms, 224 k-points, spin-polarised): 3.5 to 13 min each on 16 vCPUs, summing to 4.0 h.", "HSE06 single point (26 atoms, 32 k-points, spin-polarised): 55 s on 16 vCPUs (AMD EPYC).", "HSE06 DFPT permittivity and Born charges with their ground state (26 atoms, 32 k-points, spin-polarised): 27 min on 32 vCPUs (AMD EPYC).", "Together these used 108 vCPU-hours."]}}